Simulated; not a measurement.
{"formula": "ZnS", "space_group": "P3m1", "property": "Seebeck coefficient against doping and temperature", "of": {"carriers": "holes"}, "method": {"name": "Boltzmann equation at a constant relaxation time, on r²SCAN's bands with spin–orbit coupling", "program": "The DFT code and BoltzTraP2 26.3.1", "known_error": "In our only tests with gaps over 1 eV in r²SCAN, on three oxides and TiCoSb, whose gaps reach 2.2 eV, it fell short of all 14 measured coefficients, typically by a third. Our checks add no k-points between the lines that a note describes, so a value can occasionally be off by several times what they show, above all where many bands cross near an edge, as in a supercell."}, "notes": ["Each mass is that of one parabolic band with as many holes and the same conductivity or Seebeck coefficient.", "The values without an axis are for grains of all orientations side by side.", "While one sign of carrier conducts, the coefficient depends on how the relaxation time changes with energy, and not on its length. The second set of values has scattering in proportion to the density of states, which in doped crystals missed measurements by more, nearly always falling short, and sometimes had the wrong sign.", "The highest power factor is sought among the dopings of 10¹⁷ to 10²¹ per cm³ that give the coefficient the carriers' own sign, and leave the Fermi level within 0.5 eV of the gap.", "Doping only moves the Fermi level in the static crystal's bands, which is crude at 10²¹ per cm³. Phonon drag and polarons are left out, and whether the crystal can be so doped or so heated isn't calculated.", "The remaining notes are on the crystal's structure and ground state.", "The gap in r²SCAN is typically 20 to 30% too narrow, by our tests."], "values": {"net_doping_per_cm3": [1e+18, 1e+19, 1e+20, 1e+21], "seebeck_coefficient_microvolt_per_K": {"300 K": [558, 362, 186, 63], "600 K": [668, 471, 278, 113], "900 K": [727, 529, 333, 154]}, "seebeck_coefficient_with_scattering_by_density_of_states_microvolt_per_K": {"300 K": [475, 282, 120, 41], "600 K": [597, 400, 214, null], "900 K": [663, 465, 272, null]}, "seebeck_coefficient_by_axis_microvolt_per_K": {"a": {"300 K": [560, 365, 189, 65], "600 K": [674, 476, 284, 117], "900 K": [733, 534, 338, 158]}, "c": {"300 K": [null, null, null, null], "600 K": [null, null, null, null], "900 K": [null, null, null, null]}}, "conductivity_over_relaxation_time_1e18_per_ohm_m_s": {"300 K": [0.021, 0.2, 1.9, null], "600 K": [null, null, null, null], "900 K": [null, null, null, null]}, "conductivity_over_relaxation_time_by_axis_1e18_per_ohm_m_s": {"a": {"300 K": [0.024, 0.24, 2.3, 22], "600 K": [0.023, 0.23, 2.2, 22], "900 K": [0.022, 0.22, 2.2, 22]}, "c": {"300 K": [null, null, null, null], "600 K": [null, null, null, null], "900 K": [null, null, null, null]}}, "fermi_level_below_the_valence_band_top_eV": {"300 K": [-0.1, -0.03, 0.04, 0.19], "600 K": [-0.26, -0.14, -0.01, 0.17], "900 K": [-0.45, -0.27, -0.08, 0.15]}, "conductivity_mass_in_electron_masses": {"300 K": [1.4, 1.4, 1.5, null], "600 K": [null, null, null, null], "900 K": [null, null, null, null]}, "seebeck_mass_in_electron_masses": {"300 K": [1.7, 1.7, 1.8, 2.1], "600 K": [1.9, 1.9, 2.0, 2.1], "900 K": [2.0, 2.0, 2.0, 2.1]}, "highest_power_factor_over_relaxation_time_1e10_W_per_m_K2_s": {"300 K": null, "600 K": null, "900 K": null}, "doping_at_that_power_factor_per_cm3": {"300 K": null, "600 K": null, "900 K": null}, "seebeck_coefficient_at_that_power_factor_microvolt_per_K": {"300 K": null, "600 K": null, "900 K": null}, "gap_of_these_bands_eV": 2.7}, "structure": {"cell": {"a": 3.81, "c": 43.599}, "sites": [["Zn", "1a", 0, 0, 0], ["Zn", "1a", 0, 0, 0.1429], ["Zn", "1a", 0, 0, 0.2859], ["Zn", "1a", 0, 0, 0.5001], ["Zn", "1a", 0, 0, 0.7143], ["Zn", "1b", "1/3", "2/3", 0.2144], ["Zn", "1b", "1/3", "2/3", 0.4286], ["Zn", "1b", "1/3", "2/3", 0.5716], ["Zn", "1b", "1/3", "2/3", 0.7857], ["Zn", "1b", "1/3", "2/3", 0.9287], ["Zn", "1c", "2/3", "1/3", 0.0715], ["Zn", "1c", "2/3", "1/3", 0.3573], ["Zn", "1c", "2/3", "1/3", 0.643], ["Zn", "1c", "2/3", "1/3", 0.8572], ["S", "1a", 0, 0, 0.0894], ["S", "1a", 0, 0, 0.2324], ["S", "1a", 0, 0, 0.4465], ["S", "1a", 0, 0, 0.6608], ["S", "1a", 0, 0, 0.9465], ["S", "1b", "1/3", "2/3", 0.1608], ["S", "1b", "1/3", "2/3", 0.3751], ["S", "1b", "1/3", "2/3", 0.5181], ["S", "1b", "1/3", "2/3", 0.7322], ["S", "1b", "1/3", "2/3", 0.8751], ["S", "1c", "2/3", "1/3", 0.0179], ["S", "1c", "2/3", "1/3", 0.3037], ["S", "1c", "2/3", "1/3", 0.5894], ["S", "1c", "2/3", "1/3", 0.8036]], "relaxed_in": "r²SCAN", "starting_structure": "a calculated one from the Materials Project"}, "ground_state": {"method": "r²SCAN", "program": "dft", "energy_above_hull_meV_per_atom": 0, "magnetic_order": "none"}, "notes_on_the_results": {"notes": ["The bands have a gap of 2.70 eV, against a gap of 2.72 eV without spin–orbit coupling.", "The sums count the calculated bands' states within 1.2 eV of the band edges, with BoltzTraP2's limit on the Fermi function's argument (fd._FD_XMAX) set to 60. For the second set, our script finds the mean squared velocity at each energy in bins of 0.005 meV, on up to eight randomly shifted k-meshes.", "BoltzTraP2 interpolated the bands from 243 k-points that symmetry leaves distinct, and misses further points near the edges by about 2 meV. The crystal's lattice planes lie up to 43.6 Å apart, so each k-point near a band edge was put on a line of 16 across the zone, at right angles to those planes. As a check, the sums were repeated with lines of half as many, and with a Fourier series that is smoother from one line to the next, each time with other random shifts. That changes the given tables of Seebeck coefficients and conductivities by 5% or less, with a coefficient's size taken as at least 86 μV/K and at most 500. Any that it changes by over 5%, or doesn't give, is null, as is an axis's coefficient wherever its conductivity is. So is any mass or power factor that rests on one, or itself changes by over 10%, or whose best doping isn't settled."]}, "run_times": {"this_property": ["r²SCAN+SOC single point with band energies, 4 runs (28 atoms, 36 k-points): from 22 s (bands at 14 k-points) to 96 s (bands at 31 k-points) on 16 vCPUs, summing to 3.5 min.", "r²SCAN+SOC single point with band energies, 2 runs (28 atoms, 36 k-points): 5.8 min (bands at 102 k-points) and 8.2 min (bands at 101 k-points) on 16 vCPUs (Intel Xeon).", "BoltzTraP2, band interpolation and Boltzmann transport, 3 runs (28 atoms, 84 bands): from 2.2 min (127 irreducible k-points) to 16 min (243 irreducible k-points) on 4 vCPUs, summing to 24 min.", "Together these used 6.3 vCPU-hours."]}}